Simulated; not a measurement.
{"formula": "Sr2Pd7Al12", "space_group": "P-6", "property": "relaxed structure and formation energy", "method": {"name": "r²SCAN", "program": "dft", "known_error": "On alloys and other crystals with few anions or none in our tests, it missed measured formation enthalpies by 0.05 eV per atom and volumes by 1.5% on average. Its competing phases and elements may have used any of our builds. Put on one zero, their energies agreed within 0.13 meV per atom in nine of ten, but about one magnetic run in fifty ended in another state."}, "notes": ["A learned potential took the relaxation's first steps, and DFT finished it. No distortion of lower symmetry was looked for, except any that an order of spins or orbitals brings, so the crystal may be unstable against one.", "The hull is built from a list of measured and predicted phases of these elements, in the same method. Most of those were relaxed by a learned potential and then loosely by DFT, which in a few left the potential's cell as it was.", "In our tests the cohesive energies of 22 transition metals missed by 0.4 eV per atom on average, and a compound carries its elements' errors in proportion.", "The states at the Fermi level are averaged over about 0.1 eV.", "A label such as Sr1 counts that element's sites, in the structure's order.", "The formation energy is relative to fcc Sr (ferromagnetic in r²SCAN, unlike the real metal; the moments lower that metal by about 8 meV per Sr atom), fcc Pd (ferromagnetic in r²SCAN, unlike the real metal; the moments lower that metal by about 10 meV per Pd atom) and fcc Al.", "Our list of phases has no other structure of this formula, so none was compared."], "structure": {"cell": {"a": 9.977, "c": 4.214}, "sites": [["Sr", "1a", 0, 0, 0], ["Sr", "1d", "1/3", "2/3", 0.5], ["Pd", "1e", "2/3", "1/3", 0], ["Pd", "3j", 0.0129, 0.4569, 0], ["Pd", "3k", 0.2533, 0.249, 0.5], ["Al", "3j", 0.1543, 0.7685, 0], ["Al", "3j", 0.3788, 0.2098, 0], ["Al", "3k", 0.0124, 0.2803, 0.5], ["Al", "3k", 0.5497, 0.4143, 0.5]], "relaxed_in": "r²SCAN", "before_relaxation": {"source": "a calculated one from the Alexandria database", "space_group": "P-6", "cell": {"a": 10.072, "c": 4.217}, "sites": [["Sr", "1a", 0, 0, 0], ["Sr", "1d", "1/3", "2/3", 0.5], ["Pd", "1e", "2/3", "1/3", 0], ["Pd", "3j", 0.015, 0.4564, 0], ["Pd", "3k", 0.2523, 0.2464, 0.5], ["Al", "3j", 0.1535, 0.7659, 0], ["Al", "3j", 0.378, 0.2071, 0], ["Al", "3k", 0.0145, 0.2812, 0.5], ["Al", "3k", 0.548, 0.4144, 0.5]]}}, "values": {"formation_energy_eV_per_atom": -0.733, "energy_above_hull_meV_per_atom": 9, "cohesive_energy_eV_per_atom": 4.32, "band_gap_eV": 0.0, "states_at_fermi_level_per_eV_per_atom": 0.36, "unenhanced_sommerfeld_coefficient_mJ_per_K2_per_mol_of_atoms": 0.84, "density_g_per_cm3": 5.69, "volume_Å3_per_atom": 17.3, "magnetic_order": "none", "dimensions_of_bonding": 3, "is_polar": false, "nearest_neighbours_Å": {"Pd–Al": 2.5, "Sr–Al": 3.24, "Sr–Pd": 3.27}, "neighbours": {"Sr1": "6 Pd at 3.27 Å and 12 Al (3 at 3.28, 3 at 3.36 and 6 at 3.45 Å)", "Sr2": "9 Al (6 at 3.24 and 3 at 3.57 Å) and 6 Pd at 3.51 Å", "Pd1": "9 Al (3 at 2.50 and 6 at 2.72 Å) and 3 Pd at 3.03 Å [distorted anticuboctahedron]", "Pd2": "8 Al at 2.56 to 2.99 Å, 1 Pd at 3.03 Å and 2 Sr at 3.51 Å", "Pd3": "7 Al (2 at 2.57, 4 at 2.58 and 1 at 2.68 Å) and 2 Sr at 3.27 Å", "Al1": "4 Pd (2 at 2.58, 1 at 2.61 and 1 at 2.70 Å), 3 Al (1 at 2.80 and 2 at 2.83 Å) and 3 Sr (2 at 3.24 and 1 at 3.36 Å)", "Al2": "5 Pd (4 at 2.50 to 2.61 and 1 at 2.99 Å), 5 Al (1 at 2.80, 2 at 2.83 and 2 at 2.85 Å) and 1 Sr at 3.28 Å", "Al3": "4 Pd (1 at 2.57, 1 at 2.68 and 2 at 2.75 Å), 5 Al (1 at 2.75, 2 at 2.83 and 2 at 2.85 Å) and 3 Sr (2 at 3.45 and 1 at 3.57 Å)", "Al4": "5 Pd (2 at 2.56, 1 at 2.57 and 2 at 2.72 Å) and 5 Al (1 at 2.75, 2 at 2.83 and 2 at 2.98 Å)"}, "lowest_mixture_of_other_formulas": [{"formula": "Sr2Pd9Al16", "space_group": "Immm", "share_of_atoms": 0.771, "formation_energy_eV_per_atom": -0.74, "structure_is_by_analogy": true}, {"formula": "SrPdAl2", "space_group": "Cmcm", "share_of_atoms": 0.152, "formation_energy_eV_per_atom": -0.665, "structure_is_by_analogy": true}, {"formula": "PdAl", "space_group": "P2_13", "share_of_atoms": 0.076, "formation_energy_eV_per_atom": -0.926, "structure_is_from": "the Materials Project"}], "energy_above_that_mixture_meV_per_atom": 9}, "notes_on_the_results": {"notes": ["The relaxed crystal is itself among the listed phases, one from Alexandria.", "No lower state came from starting with parallel spins."]}, "run_times": {"relaxation_and_ground_state": ["The learned potential PET-MAD, first guess at the structure, which DFT may not use (21 atoms): 16 s on 4 vCPUs (AMD EPYC).", "r²SCAN single point, 2 runs (21 atoms): 19 s (144 k-points, light settings) and 40 s (54 k-points, spin-polarised) on 4 vCPUs (AMD EPYC).", "r²SCAN single point, 3 runs (21 atoms): from 14 s to 22 s (both of those: 144 k-points, spin-polarised, light settings) on 16 vCPUs (AMD EPYC), summing to 52 s.", "r²SCAN relaxation, 2 runs (21 atoms): 17 s (144 k-points, 5 steps) and 23 s (300 k-points, 4 steps) on 16 vCPUs (AMD EPYC).", "r²SCAN single point with band energies (21 atoms, 160 k-points, bands at 109 k-points): 34 s on 16 vCPUs (AMD EPYC).", "Together these used 39 vCPU-minutes."]}}